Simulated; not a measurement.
{"formula": "Hf2CrIn", "space_group": "P4/mmm", "property": "orbital make-up of the electronic states", "method": {"name": "r²SCAN, with Löwdin's projections of the states", "program": "our DFT code", "known_error": "In our tests on 61 crystals, our DFT code and VASP agreed within 0.05 eV on a centre and 1 point on a share nine times in ten, but another choice of orbitals often changes a share by 10 to 60% of itself, and typically moves a centre by 0.1 eV, or by 0.3 for an early metal's d and 0.7 for a metal's p."}, "notes": ["Our DFT code projects the states on free atoms' orbitals, made orthogonal by Löwdin's method, and our own script averages over energy, so counts and shares are approximate.", "A shell's centre is the mean energy of the middle 80% of its filled states, over all its element's atoms, and its marks are the means around their 10% and 90% points. Its count includes its share of the bonds, so a formally empty shell has one too.", "Energies are from the Fermi level, and states are counted down to −17 eV. A shell may have gaps between its marks, so its centre is a mean and needn't be a level. Weight in a distant band can pull a mark far out, and the centre too.", "Densities of states are of both spins, and are converged to about 5%, except beside narrow peaks and in dips. Those at the Fermi level are averaged over about 0.1 eV, so beside a steep edge they take in its tail.", "The rest of the states lies in shells that aren't named, such as most elements' outer s, or in no orbital, as between the atoms. Most metals' empty p shells aren't projected on, so their neighbours' counts and shares take in part of that weight.", "These states are calculated without spin–orbit coupling, which would split Hf 5d and In 5p.", "The remaining notes are on the crystal's structure and ground state.", "r²SCAN puts the magnetic metals Cr, Fe and Co too low in energy beside many of their compounds, so one that has been made can seem unstable, most of all where that element is among its competing phases.", "r²SCAN can give a metal moments that are too large, or that the real one lacks, and can choose the wrong order."], "values": {"filled_shells": {"Hf 5d": {"electrons_per_atom": 3.0, "centre_eV": -1.98, "lower_mark_eV": -4.5, "upper_mark_eV": -0.5}, "Cr 3d": {"electrons_per_atom": 5.2, "centre_eV": -1.3, "lower_mark_eV": -2.7, "upper_mark_eV": -0.4}, "In 5s": {"electrons_per_atom": 1.0, "centre_eV": -6.4, "lower_mark_eV": -8.7, "upper_mark_eV": -3.2}, "In 5p": {"electrons_per_atom": 2.4, "centre_eV": -2.94, "lower_mark_eV": -6.7, "upper_mark_eV": -0.7}}, "states_at_the_fermi_level_per_eV_per_atom": 0.5, "mean_states_per_eV_per_atom_in_ranges_from_the_fermi_level": {"−1.5 to 0 eV": 1.1, "−0.3 to 0 eV": 0.59, "0 to 0.3 eV": 0.52, "0 to 1.5 eV": 0.66}, "shares_at_the_fermi_level_percent": {"Hf 5d": 48, "Cr 3d": 39, "In 5p": 9, "the rest": 4}, "states_at_the_fermi_level_per_eV_per_atom_of_its_element": {"Hf 5d": 0.48, "Cr 3d": 0.79, "In 5s": 0.007, "In 5p": 0.17}}, "structure": {"cell": {"a": 3.327, "c": 6.877}, "sites": [["Hf", "2g", 0, 0, 0.2163], ["Cr", "1c", 0.5, 0.5, 0], ["In", "1d", 0.5, 0.5, 0.5]], "relaxed_in": "r²SCAN", "starting_structure": "a calculated one from the Alexandria database"}, "ground_state": {"method": "r²SCAN", "program": "our DFT code", "energy_above_hull_meV_per_atom": 104, "magnetic_order": "antiferromagnetic"}, "notes_on_the_results": {"notes": ["Within 1.5 eV of the Fermi level the density of states, per eV and atom and averaged over about 0.1 eV, is highest (1.62) at −1.15 eV. It stays above half of that from −2.48 to −0.33 eV, which reaches beyond those 1.5 eV. Within 1.5 eV of the Fermi level it is lowest (0.30) at +0.50 eV."]}, "run_times": {"this_property": ["Our DFT code, r²SCAN single point with density of states (8 atoms, 363 k-points, 2,000-point k-mesh for the density of states, spin-polarised): 40 s on 16 vCPUs (Intel Xeon)."]}}